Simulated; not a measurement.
{"formula": "La5Sn4", "space_group": "C2/m", "property": "orbital make-up of the electronic states", "method": {"name": "r²SCAN, with Löwdin's projections of the states", "program": "our DFT code", "known_error": "In our tests on 61 crystals, our DFT code and VASP agreed within 0.05 eV on a centre and 1 point on a share nine times in ten, but another choice of orbitals often changes a share by 10 to 60% of itself, and typically moves a centre by 0.1 eV, or by 0.3 for an early metal's d and 0.7 for a metal's p."}, "notes": ["Our DFT code projects the states on free atoms' orbitals, made orthogonal by Löwdin's method, and our own script averages over energy, so counts and shares are approximate.", "A shell's centre is the mean energy of the middle 80% of its filled states, over all its element's atoms, and its marks are the means around their 10% and 90% points. Its count includes its share of the bonds, so a formally empty shell has one too.", "Energies are from the Fermi level, and states are counted down to −12 eV, or −17 for La 5d, Sn 5s and Sn 5p. A shell may have gaps between its marks, so its centre is a mean and needn't be a level. Weight in a distant band can pull a mark far out, and the centre too.", "Densities of states are of both spins, and are converged to about 5%, except beside narrow peaks and in dips. Those at the Fermi level are averaged over about 0.1 eV, so beside a steep edge they take in its tail.", "The rest of the states lies in shells that aren't named, such as most elements' outer s, or in no orbital, as between the atoms. Most metals' empty p shells aren't projected on, so their neighbours' counts and shares take in part of that weight.", "The d shell of La is wide enough to take in part of the neighbours' states, so its weight in the filled states and at the Fermi level can be too high.", "The f shell of La is empty in the free atom, so its count is mixed in from other states, and its weight in the filled states and at the Fermi level depends much on the projection.", "These states are calculated without spin–orbit coupling, which would split Sn 5p."], "caution": "The crystal's structure or ground state is in some doubt; see the notes after the results.", "structure": {"cell": {"a": 11.969, "b": 4.854, "c": 11.142, "beta": 113.51}, "sites": [["La", "2a", 0, 0, 0], ["La", "4i", 0.0921, 0, 0.3901], ["La", "4i", 0.2507, 0, 0.8339], ["Sn", "4i", 0.3655, 0, 0.3878], ["Sn", "4i", 0.4492, 0, 0.1641]], "relaxed_in": "r²SCAN", "starting_structure": "a calculated one from the Alexandria database"}, "values": {"filled_shells": {"La 5d": {"electrons_per_atom": 2.1, "centre_eV": -1.54, "lower_mark_eV": -5.3, "upper_mark_eV": -0.3}, "La 4f": {"electrons_per_atom": 0.1, "centre_eV": -1.22, "lower_mark_eV": -3.8, "upper_mark_eV": -0.2}, "Sn 5s": {"electrons_per_atom": 1.4, "centre_eV": -7.13, "lower_mark_eV": -8.4, "upper_mark_eV": -5.2}, "Sn 5p": {"electrons_per_atom": 2.8, "centre_eV": -1.91, "lower_mark_eV": -3.7, "upper_mark_eV": -0.8}}, "states_at_the_fermi_level_per_eV_per_atom": 0.58, "mean_states_per_eV_per_atom_in_ranges_from_the_fermi_level": {"−1.5 to 0 eV": 0.81, "−0.3 to 0 eV": 0.65, "0 to 0.3 eV": 0.69, "0 to 1.5 eV": 1.03}, "shares_at_the_fermi_level_percent": {"La 5d": 76, "Sn 5p": 12, "La 4f": 6, "Sn 5s": 1, "the rest": 6}, "states_at_the_fermi_level_per_eV_per_atom_of_its_element": {"La 5d": 0.79, "La 4f": 0.061, "Sn 5s": 0.008, "Sn 5p": 0.15}}, "ground_state": {"method": "r²SCAN", "program": "our DFT code", "energy_above_hull_meV_per_atom": 66, "magnetic_order": "ferromagnetic", "kind_of_order_is_decided_in_this_method": false}, "notes_on_the_results": {"notes": ["Within 1.5 eV of the Fermi level the density of states, per eV and atom and averaged over about 0.1 eV, is highest (2.24) at the upper end of that range. Within 1.5 eV of the Fermi level it is lowest (0.24) at −0.85 eV.", "The remaining notes are on the crystal's structure and ground state.", "The crystal lies 66 meV per atom above another structure of this formula, a measured one (COD 1523631) in space group Pnma.", "The magnetic order is undecided, since the lowest states are too close to rank with confidence. DFT often gives a metal weak moments that the real one lacks, so this one's may not be real."]}, "run_times": {"this_property": ["Our DFT code, r²SCAN single point with density of states (9 atoms, 8×8×8 k-mesh, 15×15×15 k-mesh for the density of states, spin-polarised): 10 min on 16 vCPUs (Intel Xeon)."]}}